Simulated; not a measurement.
{"step": "C• + H₂ → C–H + H", "site": "a dangling bond on C, backed by three Si", "place": "0.8 Å into the 4H-SiC from interface 2, the C face, (000-1), of 4H-SiC under SiO₂", "stack": "SiO₂ on the polar faces of 4H-SiC", "series": ["a molecule that passivates one dangling bond and frees an H atom (at H184, a dangling bond on C, backed by three Si) in a stack of SiO₂ on the polar faces of 4H-SiC, by the molecule", "the step X• + H₂ → X–H + H (X is the site's own atom), at the dangling bonds in a stack of SiO₂ on the polar faces of 4H-SiC"], "model": "The clean cell has 282 atoms and is 11.1 × 11.1 Å in the plane. It repeats 15 Å of 4H-SiC and 11 Å of amorphous SiO₂, with no vacuum. In the plane the 4H-SiC has r²SCAN's lattice constant (a = 3.078 Å). The film is one small, fully bonded network of about 2.2 g/cm³, which stands in for the glass. Interface 1 has 11 Si–O bonds to the film, with one C adatom on three Si. Interface 2 has eight C–Si and three C–O bonds to the film. The cell is one of 48 networks that were annealed by switching bonds under a model of springs, with eight H atoms on chosen sorts of site. The learned potential PET-MAD relaxed the lowest, and r²SCAN chose among eight for a low energy, a clean gap, a small field in the channel and a usual density. The cell was aged until 47 anneals and pushes with PET-MAD proposed nothing that r²SCAN put 0.01 eV lower. r²SCAN then relaxed its atoms and its period. A real interface has many local structures, and this is only one.", "method": "Plane-wave PAW DFT in our DFT code, with waves that fade out about a cutoff of 510 eV and end at 561, the one k-point (¼, ¼, ¼) and 0.01 eV of Gaussian smearing. A model of springs sketched routes for this step, with its possible partners and the sides from which they meet. PET-MAD and another learned potential followed those, and proposed 3 routes. The meta-GGA r²SCAN took a single point at each one's top, and relaxed the ends of each, with all atoms free in a fixed lattice. It ran a climbing-image nudged elastic band of five inner images on 1 of them. The screened hybrid HSE06 then relaxed that route's ends and band again. The values in the double range-separated hybrid HISS and the long-range corrected hybrid LC-ωPBE are single points on HSE06's structures. The values in r²SCAN+rVV10 and the GGA RPBE are single points on r²SCAN's structures. The periodic images of each stage's fitted dipole are removed by this study's own model of layered dielectrics. Every functional's start, top and end were solved with a search for lower electronic states. This is one step at one site of one model, and another mechanism can be lower. The energies have no vibrations, tunnelling or temperature.", "known_errors": "Against 10 measured activation energies of H₂'s reaction with dangling bonds and of the H's loss, with zero-point terms, HSE06 was 0.35 eV off on average (16% of their size). That missed our marks, but beat predicting no change between like cases. The others' mean misses were: HISS 0.36 eV (17%), r²SCAN 0.39 eV (18%). At the Si and Ge of a channel, its barriers counted from H₂ in the gas were on average 0.33 eV too low (21%), and its energies to free an H atom 0.48 eV too high (18%). Some of the measured barriers count from H₂ dissolved in the oxide, which could move that first error by 0.1 eV (6%) either way. Those are all in Si, SiGe, SiC or SiO₂, and no other material's, passivant's or step's energy was checked. In 162 cases drawn at random, a wider search from another seed found a top over 0.1 eV lower in r²SCAN for 11, by up to 1.05 eV (65% of its barrier). In 124 cases, VASP's r²SCAN barrier on the same structures differed by 0.01 eV on average (0.9%). A site alone was relaxed once from the clean stack's structure, with no search for lower forms. ", "conventions": "The reaction energy is the end's less the start's. Each is this route's own local minimum, with the reactants or the products side by side, and their lowest form can lie well under it. Atoms keep their numbers in the clean stack, but for added ones and the site's own H, which follow those, and z runs across the layers. Each near atom is given in one periodic image, so a bond may cross the cell's edge. An IAO charge is an atom's charge in our DFT code's intrinsic atomic orbitals.", "bonds_in_HSE06": {"broken": ["H283–H284"], "formed": ["C9–H283"]}, "barrier_eV": {"HSE06": 0.65, "HISS": 0.73, "LC-ωPBE": 0.74, "r²SCAN": 0.66, "r²SCAN+rVV10": 0.65, "RPBE": 0.79}, "reverse_barrier_eV": {"HSE06": 0.55, "HISS": 0.65, "LC-ωPBE": 0.73, "r²SCAN": 0.43, "r²SCAN+rVV10": 0.45, "RPBE": 0.46}, "reaction_energy_eV": {"HSE06": 0.1, "HISS": 0.08, "LC-ωPBE": 0.0, "r²SCAN": 0.23, "r²SCAN+rVV10": 0.2, "RPBE": 0.33}, "eV over the neutral dangling bond alone and H₂ in the gas": {"start": {"HSE06": 0.05, "HISS": 0.03, "LC-ωPBE": 0.06, "r²SCAN": 0.0, "r²SCAN+rVV10": -0.1, "RPBE": 0.19}, "top": {"HSE06": 0.7, "HISS": 0.76, "LC-ωPBE": 0.8, "r²SCAN": 0.66, "r²SCAN+rVV10": 0.54, "RPBE": 0.98}, "end": {"HSE06": 0.15, "HISS": 0.11, "LC-ωPBE": 0.06, "r²SCAN": 0.22, "r²SCAN+rVV10": 0.1, "RPBE": 0.52}}, "eV over the neutral passivated site alone and a free H atom": {"start": {"HSE06": -0.05, "HISS": -0.05, "LC-ωPBE": 0.04, "r²SCAN": -0.29, "r²SCAN+rVV10": -0.35, "RPBE": -0.19}, "top": {"HSE06": 0.6, "HISS": 0.68, "LC-ωPBE": 0.78, "r²SCAN": 0.37, "r²SCAN+rVV10": 0.3, "RPBE": 0.6}, "end": {"HSE06": 0.05, "HISS": 0.03, "LC-ωPBE": 0.05, "r²SCAN": -0.07, "r²SCAN+rVV10": -0.15, "RPBE": 0.14}}, "reaction_energy_between_the_separated_parts_eV": {"HSE06": 0.1, "HISS": 0.08, "LC-ωPBE": 0.02, "r²SCAN": 0.29, "r²SCAN+rVV10": 0.25, "RPBE": 0.38}, "agreement_of_the_functionals": {"spread_of_the_barrier": "0.14 eV, or 22% of HSE06's barrier", "all_give_the_reaction_energy_one_sign": false}, "paths": {"HSE06": {"distance_along_it_angstrom": [0.0, 0.95, 1.88, 2.96, 3.91, 5.02, 6.1], "uncorrected_energy_eV": [0.0, 0.07, 0.25, 0.47, 0.65, 0.19, 0.1], "lengths_angstrom": {"C9–H283": [4.33, 3.65, 2.99, 2.22, 1.42, 1.1, 1.09], "H283–H284": [0.74, 0.74, 0.74, 0.74, 0.87, 2.19, 3.25]}}, "r²SCAN": {"distance_along_it_angstrom": [0.0, 0.94, 1.87, 2.92, 3.91, 5.01, 6.07], "uncorrected_energy_eV": [0.0, 0.06, 0.24, 0.46, 0.66, 0.29, 0.23], "lengths_angstrom": {"C9–H283": [4.31, 3.68, 2.99, 2.25, 1.4, 1.1, 1.1], "H283–H284": [0.74, 0.74, 0.74, 0.74, 0.88, 2.19, 3.24]}}}, "hydrogen's_vibrations_in_r²SCAN": {"moving_atoms_with_all_others_held": ["H283", "H284"], "harmonic_modes_per_cm": {"start": [185, 199, 213, 276, 318, 4418], "top": ["773i", 401, 642, 956, 1057, 1805], "end": [175, 178, 254, 908, 994, 2939], "H₂ in the gas": [4437]}, "zero_point_energy_to_add_eV": {"barrier": {"H": -0.046, "D": -0.033}, "top_over_H₂_in_the_gas": {"H": 0.03, "D": 0.02}, "reverse_barrier": {"H": -0.036, "D": -0.026}, "reaction_energy": {"H": -0.01, "D": -0.007}}}, "rates": {"about": "Estimates as (kT/h) exp(−barrier/kT), with any zero-point term above, and with no entropy or tunnelling. They are for atoms that already lie as at that end, so the supply of a reactant isn't in them. A barrier under 0.15 eV has none, nor has a path with no top between its ends, or an end that is held or that lies over a dip. The isotope ratio is from the harmonic partition functions of the modes above. An error of 0.1 eV is a factor of 18 at 125 °C, and of 6 at 400 °C.", "forward at 125 °C": {"log10_per_second": {"HSE06": 5.3, "HISS": 4.3, "LC-ωPBE": 4.1, "r²SCAN": 5.1, "r²SCAN+rVV10": 5.3, "RPBE": 3.5}, "spread_in_decades": 1.8, "rate_over_that_with_D_for_every_moving_H": 3.2}, "forward at 400 °C": {"log10_per_second": {"HSE06": 8.6, "HISS": 8.0, "LC-ωPBE": 8.0, "r²SCAN": 8.6, "r²SCAN+rVV10": 8.6, "RPBE": 7.6}, "spread_in_decades": 1.0, "rate_over_that_with_D_for_every_moving_H": 2.5}, "reverse at 125 °C": {"log10_per_second": {"HSE06": 6.4, "HISS": 5.1, "LC-ωPBE": 4.1, "r²SCAN": 7.9, "r²SCAN+rVV10": 7.7, "RPBE": 7.6}, "spread_in_decades": 3.8, "rate_over_that_with_D_for_every_moving_H": 2.2}, "reverse at 400 °C": {"log10_per_second": {"HSE06": 9.3, "HISS": 8.6, "LC-ωPBE": 8.0, "r²SCAN": 10.2, "r²SCAN+rVV10": 10.0, "RPBE": 10.0}, "spread_in_decades": 2.2, "rate_over_that_with_D_for_every_moving_H": 1.8}}, "electrons_in_HSE06": {"gap of 4H-SiC, eV": 3.13, "start": {"iao_charges": {"H283": -0.01, "H284": 0.0, "C9": -0.82}, "hirshfeld_spins": {"C9": 0.6}, "localised orbitals over the valence edge of 4H-SiC": [{"eV": 2.35, "spin": "down", "filling": 0.0, "largest_shares": {"C9": 0.56}}]}, "top": {"iao_charges": {"H283": 0.06, "H284": 0.05, "C9": -0.9}, "hirshfeld_spins": {"C9": 0.36, "H284": 0.28, "H283": 0.07}, "localised orbitals over the valence edge of 4H-SiC": [{"eV": 0.24, "spin": "up", "filling": 1.0, "largest_shares": {"C9": 0.29, "H284": 0.24, "H283": 0.08, "C38": 0.04}}, {"eV": 2.8, "spin": "down", "filling": 0.0, "largest_shares": {"C9": 0.3, "H284": 0.28, "H283": 0.09}}]}, "end": {"iao_charges": {"H283": 0.21, "H284": 0.01, "C9": -1.0}, "hirshfeld_spins": {"H284": 0.85}, "localised orbitals over the valence edge of 4H-SiC": [{"eV": -1.26, "spin": "up", "filling": 1.0, "largest_shares": {"H284": 0.42}}]}}, "ends_in_HSE06": {"start": [{"atom": "H283", "bonds_angstrom": {"H284": 0.743}}, {"atom": "H284", "bonds_angstrom": {"H283": 0.743}}, {"atom": "C9", "bonds_angstrom": {"Si22": 1.837, "Si23": 1.838, "Si25": 1.839}, "bond_angles_degrees": [112.7, 115.5, 117.2]}], "end": [{"atom": "H283", "bonds_angstrom": {"C9": 1.094}}, {"atom": "H284", "bonds_angstrom": {}}, {"atom": "C9", "bonds_angstrom": {"H283": 1.094, "Si22": 1.859, "Si25": 1.862, "Si23": 1.865}, "bond_angles_degrees": [107.6, 107.6, 107.8, 109.0, 111.4, 113.2]}]}, "near_atoms_in_HSE06_angstrom": {"start": {"H284": [0.14, -0.19, -2.29], "H283": [-0.39, -0.54, -1.91], "C9": [-0.34, 0.2, 2.36], "O249": [-1.45, 1.67, -0.22], "O242": [2.3, 0.16, -0.45], "O258": [0.87, -2.14, 0.78], "O255": [-2.44, -0.62, -0.33], "Si201": [2.23, -1.18, 0.49], "Si195": [-2.85, 0.86, 0.05], "O263": [-1.33, -2.75, -0.74], "Si25": [1.39, 0.63, 2.81], "Si22": [-0.77, -1.53, 2.78], "Si23": [-1.64, 1.45, 2.72], "C6": [0.61, -2.64, 2.16], "C13": [2.66, -0.64, 2.21], "C14": [1.83, 2.38, 2.22], "C5": [-2.42, -2.06, 2.07], "C7": [-3.3, 0.94, 1.93], "C10": [-1.2, 3.18, 2.13], "O276": [0.69, 0.93, -4.47], "C40": [1.39, 0.67, 4.69], "C37": [-0.76, -1.55, 4.67], "C38": [-1.63, 1.42, 4.63]}, "top, those over 0.1 Å from the start": {"H284": [0.0, 0.0, 0.0], "H283": [-0.14, 0.09, 0.85], "O258": [0.96, -2.23, 0.77]}, "end, those over 0.1 Å from the start": {"H284": [-0.1, -0.38, -2.09], "H283": [-0.29, 0.18, 1.11], "C9": [-0.32, 0.2, 2.21]}}, "run_times": ["r²SCAN relaxation in our DFT code (282 atoms): 48 s on 16 vCPUs (AMD EPYC).", "r²SCAN single point with a search for lower states in our DFT code, 5 runs (281 to 283 atoms): 100 to 170 s each on 16 vCPUs (AMD EPYC).", "sketches of the reaction's routes from a model of springs: 3 s on 2 vCPUs (AMD EPYC).", "searches for saddles and their ends with a learned potential, and not DFT (283 atoms): 33 s on one shared H100.", "r²SCAN single point in our DFT code, 3 runs (283 atoms): 50 to 61 s each on 16 vCPUs (AMD EPYC).", "r²SCAN relaxation of a reaction's end in our DFT code, 7 runs (281 to 283 atoms): 84 to 185 s each on 16 vCPUs (AMD EPYC).", "search of the reaction's routes with the learned potential PET-MAD (283 atoms): 1,713 s on 16 vCPUs (Intel Xeon).", "r²SCAN elastic band in our DFT code (283 atoms): 1,359 s on 16 vCPUs (AMD EPYC).", "HSE06 relaxation in our DFT code (282 atoms): 221 s on 16 vCPUs (AMD EPYC).", "HSE06 single point with a search for lower states in our DFT code, 4 runs (281 to 283 atoms): 29 to 40 s each on one H200.", "HSE06 relaxation of a reaction's end in our DFT code, 2 runs (283 atoms): 19 to 24 s each on one H100.", "HSE06 elastic band in our DFT code (283 atoms): 158 s on one H100.", "HSE06 single point with a search for lower states in our DFT code (283 atoms): 36 s on one H100.", "HSE06 relaxation of a reaction's end in our DFT code (281 atoms): 26 s on one H200.", "HISS single point with a search for lower states in our DFT code (283 atoms): 60 s on one H100.", "HISS single point with a search for lower states in our DFT code, 4 runs (281 to 283 atoms): 53 to 66 s each on one H200.", "RPBE single point with a search for lower states in our DFT code, 5 runs (281 to 283 atoms): 84 to 125 s each on 16 vCPUs (AMD EPYC).", "r²SCAN+rVV10 single point with a search for lower states in our DFT code, 5 runs (281 to 283 atoms): 80 to 170 s each on 16 vCPUs (AMD EPYC).", "LC-ωPBE single point with a search for lower states in our DFT code, 5 runs (281 to 283 atoms): 57 to 73 s each on one H200.", "r²SCAN displacements of hydrogen in our DFT code, 3 runs (283 atoms): 370 to 487 s each on 16 vCPUs (AMD EPYC)."]}